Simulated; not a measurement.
{"formula": "NaLi4AuO4", "space_group": "C2/m", "property": "spin–orbit splittings at the band edges", "method": {"name": "r²SCAN with spin–orbit coupling", "program": "dft", "known_error": "In our tests on 11 semiconductors with no atom heavier than tellurium, r²SCAN's split-off energies were typically 5% under the measured ones (in Carrier and Wei, arXiv:cond-mat/0403409), while its gaps are usually too narrow, and its spin splittings have had only one test against measurement (Sakano et al., arXiv:1205.3005)."}, "notes": ["The bands, and so the gap, were made self-consistent with spin–orbit coupling, with no atom moved.", "The crystal has an inversion, which with time reversal keeps every level twofold, so no band's spins are split.", "Coordinates of k are in the reciprocal axes of the conventional cell.", "The remaining notes are on the crystal's structure and ground state.", "In our tests on compounds of Rh, Ir, Pd, Pt or Au with oxygen or a halogen, the gap in r²SCAN was typically 30 to 50% narrower than HSE06's, which may itself be too wide."], "values": {"r²SCAN_gap_without_the_coupling_eV": 2.1, "r²SCAN_gap_with_the_coupling_eV": 2.15, "valence_top_at": "zone-boundary point k = (0, 1, 0.5)", "conduction_bottom_at": "zone-boundary point k = (0, 1, 0.5)", "valence_spin_splitting_meV": 0, "valence_spin_splitting_coefficient_α_eV_Å": 0, "conduction_spin_splitting_meV": 0, "conduction_spin_splitting_coefficient_α_eV_Å": 0}, "structure": {"cell": {"a": 4.748, "b": 9.73, "c": 4.748, "beta": 99.46}, "sites": [["Na", "2a", 0, 0, 0], ["Li", "4g", 0, 0.2785, 0], ["Li", "4h", 0, 0.2132, 0.5], ["Au", "2d", 0, 0.5, 0.5], ["O", "8j", 0.2236, 0.349, 0.7356]], "relaxed_in": "r²SCAN", "starting_structure": "a calculated one, made by putting other elements into a structure from the Materials Project or the Crystallography Open Database and relaxing it with the learned potential PET-OMat"}, "ground_state": {"method": "r²SCAN", "program": "dft", "energy_above_hull_meV_per_atom": 3, "magnetic_order": "none"}, "notes_on_the_results": {"notes": ["Without the coupling, neither edge is a threefold level that lies clear of the other bands, so no split-off energy is given."]}, "run_times": {"this_property": ["r²SCAN+SOC single point with band energies (10 atoms, 90 k-points, with a search for the band edges over many further k-points): 7 s on 16 vCPUs (Intel Xeon)."]}}